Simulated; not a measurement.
{"formula": "In4AsP3", "space_group": "P-43m", "property": "point defect", "of": {"defect": "S on P's site"}, "method": {"name": "HSE06 supercell at one k-point, with the atoms relaxed from where r²SCAN+rVV10 left them after a search in PBEsol, and corrected for its size, with r²SCAN+rVV10's changes of energy in a larger supercell of 96 atoms", "program": "VASP 6.6.1, with our DFT code for the band gap and the permittivities, and pydefect 0.10.1 for the correction", "known_error": "Twenty donors' levels were 0.13 eV from measured ones on average, but the eight deeper than 0.1 eV were 0.3 off and the worst 1.2; those tests had no larger supercell and no relaxation in the hybrid."}, "notes": ["Charges from +3 to −1 were calculated, in a supercell of 48 atoms whose images lie 10.3 Å apart. There, at one mean-value k-point, away from Γ, VASP relaxed 14 defect structures with PBEsol, and then, with r²SCAN+rVV10, the best at each charge that the defect held. A relaxation stops, often at its first step in the second functional, once it is predicted to gain under 4 meV more in the first or 8 meV in the second, and that gain is counted. One that runs out of steps may have up to 50 meV left. The size correction (after Kumagai and Oba) uses a static permittivity of 13.1.", "VASP then relaxed the perfect cell and four of the defect's structures in HSE06, on the same lattice but without dispersion forces. The perfect cell's atoms hardly moved. The valence-band top is the perfect cell's highest level, moved by r²SCAN's step from its k-point to the true top, and the gap of 1.1 eV is HSE06's by our DFT code.", "A DX centre isn't ruled out, since the search has missed that deep state of charge −1 in other such donors. Only the nearest neighbours are listed, so longer bonds may be left out.", "A shallow level's depth isn't the hybrid's own, since the model takes its mass and permittivity from the study in r²SCAN."], "caution": "The crystal's structure or ground state is in some doubt; see the notes after the results.", "structure": {"cell": {"a": 5.934}, "sites": [["In", "4e", 0.2539, 0.2539, 0.2539], ["As", "1a", 0, 0, 0], ["P", "3c", 0, 0.5, 0.5]], "relaxed_in": "r²SCAN+rVV10", "starting_structure": "an ordered model of a disordered alloy, made by putting other elements into a structure from the Materials Project or the Crystallography Open Database and relaxing it with the learned potential PET-OMat"}, "values": {"host_band_gap_eV": 1.14, "stable_charges": [1, 0], "further_charges_may_be_stable": true, "transition_levels": [{"charges": "+1/0", "above_valence_band_eV": 1.14, "below_conduction_band_eV": 0.0, "kind": "shallow donor"}]}, "ground_state": {"method": "r²SCAN+rVV10", "program": "our DFT code", "energy_above_hull_meV_per_atom": 4, "magnetic_order": "none"}, "notes_on_the_results": {"notes": ["With r²SCAN+rVV10, VASP also relaxed the states that are stable or nearly so in a larger supercell, of 96 atoms whose images lie 14.5 Å apart, and corrected them likewise. That changed their energies by 0.00 eV at +1. HSE06 wasn't run in that cell, and its energies at those charges are given the same changes.", "As the Fermi level rises through the gap, the defect's charge goes from +1 to 0. (+1/0) is shallow: no deeper state of its electron was found, and a hydrogen-like model with a calculated band mass of 0.083 free-electron masses binds it by under 0.01 eV. No negative state was found to be stable in the gap.", "Counting from the valence-band top, the study from r²SCAN+rVV10's energies, in the same gap, has (+1/0) shallow, under 0.01 eV from the conduction-band bottom by a hydrogen-like model.", "At a charge of +1, it has 4 In at 2.65 Å, where P had 4 In at 2.56 Å.", "The defect's own relaxation in HSE06 gained 0.02 eV at +3, 0.01 eV at +1, 0.01 eV at 0 and 0.01 eV at −1.", "The remaining notes are on the crystal's structure and ground state.", "At its size, the gap in r²SCAN+rVV10 is typically 20 to 40% too narrow, by our tests, and can be under half the real one."]}, "run_times": {"this_property": ["Our DFT code, r²SCAN single point, 2 runs (8 atoms): 5 s (54 k-points) and 9 s (256 k-points) on 4 vCPUs (AMD EPYC).", "Our DFT code, r²SCAN single point with band energies, 3 runs (8 atoms): from 7 s (108 k-points, bands at 3 k-points) to 14 s (108 k-points, bands at 51 k-points) on 4 vCPUs (AMD EPYC), summing to 28 s.", "Our DFT code, HSE06 single point (8 atoms, 5×5×5 k-mesh): 20 s on 16 vCPUs (AMD EPYC).", "Our DFT code, r²SCAN DFPT Γ-point phonons, permittivity and Born charges with their ground state (8 atoms, 108 k-points, 108-point k-mesh for the density and further k-points of its own for the field's response): 34 s on 16 vCPUs (AMD EPYC).", "pydefect, finite-size charge corrections, 18 runs: 2 to 4 s each on 4 vCPUs, summing to 40 s.", "Its runs, timed or not, include those on the perfect crystal, and the semilocal search for the defect's structures."]}}